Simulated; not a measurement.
{"material": "amorphous SiO₂/largely crystalline HfO₂ with an oxide layer of 50% Al and 50% Lu", "family": "dipole layers between amorphous silica and largely crystalline hafnia", "design": {"dopant": "Al", "codopant": "Lu", "share": 50}, "added_cations_1e14_per_cm2": {"Al": 3.63, "Lu": 3.63}, "method": "Learned potentials made this structure. NEP89 quenched the two films, and PET-MAD relaxed them, and then, with every mass set to 25 u, melted the middle of the stack at 5000 K, held it at 3200 K for 4.5 ps, cooled it to 1400 K in 9 ps and then to 100 K, and relaxed it. r²SCAN at 500 eV (PAW, Γ point, dipole correction) then relaxed it for up to 12 steps, towards 0.12 eV/Å. Atoms tagged 0 stayed where the potentials put them, and those tagged 2 moved as one body. The undoped stacks' and crystalline oxides' values were calculated beforehand in the DFT code, with the same PAW files. A threshold shift is the vacuum step of a blank, which is the same stack with a layer of HfO₂, less this stack's.", "check_against_measurements": "This method missed its check: for six elements, differences between mean shifts were 0.32 V off, where 0.25 was allowed and predicting no change gives 0.44. That supports a large change's direction, and not its size. The other quantities are unchecked. Measured with Al alone, in other stacks: +40 mV for each 10¹⁴/cm² (Suarez-Segovia et al., IEEE Electron Device Letters), and +0.12 V for 0.56 nm of its oxide (Zheng et al., IEEE Transactions on Electron Devices, 2022). No measured shift was compared for Lu.", "limits": "There is no silicon channel, gate metal or fixed charge, and the layer was put at the interface by hand. The potentials have no explicit long-range electrostatics. PET-MAD's energies favour large dipoles more than r²SCAN's do, so it probably exaggerates differences between layers. The slab's free faces can set its gap. The melt's height is fixed by an assumed volume for each oxide, which the added thickness mostly repeats.", "note": "This is one small glass. Its step scatters from glass to glass by 0.6 to 1.2 V, depending on the layer, so only the mean of many is a prediction. A state's shares are as the DFT code divides it among the atoms, and another division would give other shares.", "zero_of_the_shifts": "The blank only adds HfO₂ to HfO₂, which should shift nothing, yet its vacuum step lies 0.26 ± 0.05 V from that of the stack with no layer, for an unknown cause. So the zero of these shifts is unsure by about that much, and those from the blank were mostly more negative than the measured ones. This layer's mean shift is negative from the blank and positive from the stack with no layer, so the calculation doesn't show which way it moves a threshold.", "threshold_shift_of_all_cells_V": {"mean": -0.135, "standard_error": 0.084, "cells": 128, "mean_from_the_stack_with_no_layer": 0.13}, "r2SCAN": {"vacuum_step_hafnia_less_silica_eV": -1.216, "slab_gap_eV": 4.239, "highest_filled_state_shares": {"Si": 0.0, "O": 0.96, "Hf": 0.04, "Lu": 0.0, "Al": 0.0}, "lowest_empty_state_shares": {"Si": 0.03, "O": 0.6, "Hf": 0.26, "Lu": 0.08, "Al": 0.03}, "threshold_shift_V": -0.401, "largest_force_left_eV_per_angstrom": 0.066, "dopants": {"Al": {"effective_coordination_number": 4.14, "oxygen_bond_angstrom": 1.789, "share_of_its_oxygens_on_Si": 0.31, "share_of_its_oxygens_on_Hf": 0.69}, "Lu": {"effective_coordination_number": 4.37, "oxygen_bond_angstrom": 2.127, "share_of_its_oxygens_on_Si": 0.47, "share_of_its_oxygens_on_Hf": 0.47}}, "Si_O_Si_bridges": 41, "oxygens_on_one_Si": 14, "O_O_bonds": 0}, "structure_from_the_learned_potentials": {"cell_angstrom": [10.5, 10.5, 29.0], "elements": "Si O Si O O O O O O Si O O O O Si Si O Si O Si O O O O Si O Si Si O O Si O O Si Si Si O O O Si O Si O O O Si Si Si Si O O O O O O O O O O O Si Si O O Si O O Si O O O O Hf O O O O O O O O O O O Hf Hf Hf O Hf O O O O O Hf Hf O O Hf O Hf O O O Hf O O O O Hf Hf O O Hf O O O O Hf Hf O O Hf Hf O O Hf O O Hf O O O Hf Hf O O O Hf O Hf O Hf O Lu O O Al O O O Lu Al Lu O Al O O Lu O O O O Al", "tags": "11101010110010101110000110000110000010011010110111100110111000100001110011112122211211121222111221212222121122212221211121121112211112211221222211111111111111111111", "positions_angstrom": [[3.177, 9.682, 11.637], [1.489, 2.699, 10.696], [0.27, 0.125, 11.797], [9.895, 1.526, 6.299], [5.615, 2.408, 12.523], [2.95, 8.216, 5.577], [3.308, 9.052, 10.167], [3.954, 6.67, 9.001], [0.468, 3.796, 13.185], [1.394, 2.778, 12.334], [7.539, 0.433, 5.53], [5.524, 9.154, 5.502], [3.75, 8.804, 12.877], [8.316, 4.594, 7.942], [7.917, 9.657, 11.612], [4.426, 3.384, 8.825], [2.978, 2.912, 12.697], [7.205, 4.647, 9.07], [0.673, 1.358, 12.776], [0.412, 2.685, 6.842], [1.203, 8.597, 7.488], [1.874, 0.763, 8.466], [1.94, 2.366, 6.425], [7.156, 6.246, 9.384], [6.875, 7.12, 10.682], [10.326, 4.081, 6.277], [7.068, 9.426, 5.972], [8.041, 10.284, 8.571], [0.317, 2.795, 8.471], [1.559, 9.641, 11.972], [2.96, 1.706, 15.914], [9.375, 7.399, 7.522], [2.1, 6.208, 7.071], [9.219, 7.242, 5.905], [4.06, 9.236, 6.231], [2.875, 1.327, 7.276], [1.398, 1.389, 15.581], [3.12, 4.274, 8.496], [8.546, 5.795, 5.58], [6.429, 3.032, 13.773], [6.788, 9.972, 12.668], [1.636, 7.568, 6.298], [8.024, 8.081, 11.248], [5.764, 4.244, 8.471], [7.538, 3.786, 10.374], [4.19, 2.257, 11.806], [8.265, 1.59, 6.407], [4.347, 8.211, 9.251], [0.321, 6.525, 10.612], [4.373, 2.936, 10.371], [7.71, 10.345, 10.141], [0.289, 7.352, 5.372], [3.415, 0.221, 6.232], [6.838, 6.006, 11.938], [10.429, 7.926, 9.802], [9.588, 9.929, 8.236], [6.645, 1.72, 14.709], [3.83, 0.662, 11.693], [9.393, 9.985, 12.286], [7.849, 1.303, 7.986], [10.303, 8.498, 8.286], [2.657, 5.803, 8.546], [1.428, 5.856, 9.6], [7.112, 9.356, 7.604], [8.732, 4.411, 6.398], [4.313, 8.902, 7.782], [8.168, 8.371, 5.37], [0.97, 1.734, 9.472], [0.081, 0.659, 10.295], [9.575, 5.557, 11.013], [4.19, 2.051, 7.922], [7.878, 3.098, 5.906], [6.82, 8.043, 16.523], [3.941, 3.256, 19.537], [8.414, 7.199, 17.67], [3.897, 0.768, 15.038], [0.793, 4.35, 23.629], [0.212, 10.091, 17.564], [4.295, 4.35, 23.629], [0.794, 9.599, 23.629], [9.546, 1.941, 21.619], [3.125, 3.294, 15.845], [0.885, 5.758, 20.006], [7.795, 9.598, 23.628], [0.13, 10.445, 15.659], [7.678, 5.101, 17.287], [5.953, 6.981, 19.444], [4.296, 9.599, 23.629], [2.592, 1.7, 19.414], [6.045, 9.916, 21.809], [6.043, 1.943, 21.62], [9.546, 9.916, 21.808], [7.986, 3.693, 13.228], [0.384, 3.952, 16.125], [2.623, 4.889, 19.349], [2.544, 8.448, 23.2], [4.291, 7.159, 23.567], [4.378, 0.624, 19.782], [9.546, 3.199, 23.202], [8.158, 3.498, 16.077], [4.295, 5.784, 22.099], [7.797, 4.349, 23.63], [7.797, 7.157, 23.569], [4.296, 1.909, 23.576], [9.534, 0.438, 19.34], [2.544, 4.668, 21.811], [3.557, 8.841, 17.377], [9.33, 1.857, 17.83], [9.546, 4.663, 21.806], [6.045, 3.198, 23.202], [9.546, 8.448, 23.2], [6.759, 3.942, 18.682], [0.795, 7.157, 23.573], [4.296, 0.537, 22.103], [2.539, 7.194, 21.615], [4.262, 5.996, 19.927], [0.796, 1.908, 23.575], [6.142, 1.473, 17.766], [6.012, 2.391, 19.528], [9.634, 3.235, 14.647], [2.547, 1.946, 21.621], [5.982, 6.348, 17.53], [7.591, 1.19, 16.363], [2.545, 3.2, 23.204], [7.686, 0.973, 19.971], [0.36, 7.456, 17.934], [9.653, 6.676, 19.418], [6.046, 4.666, 21.811], [6.046, 7.192, 21.617], [4.782, 10.241, 17.842], [7.714, 6.171, 19.979], [0.907, 0.684, 19.994], [8.577, 9.551, 16.346], [7.796, 0.534, 22.102], [0.794, 5.786, 22.099], [5.652, 4.26, 14.405], [2.487, 5.509, 17.511], [7.795, 1.907, 23.571], [0.796, 0.536, 22.102], [2.217, 6.177, 15.034], [7.797, 5.783, 22.1], [9.548, 7.191, 21.617], [6.045, 8.449, 23.199], [2.546, 9.92, 21.812], [6.231, 6.172, 14.006], [1.052, 6.888, 11.982], [9.184, 8.969, 19.311], [2.101, 4.667, 15.956], [7.628, 6.309, 15.484], [5.644, 8.102, 10.247], [1.035, 8.776, 15.104], [2.07, 7.568, 16.78], [10.32, 3.402, 17.805], [1.969, 7.663, 13.541], [1.347, 3.224, 18.755], [9.57, 8.643, 17.604], [6.077, 8.762, 18.526], [5.59, 7.946, 14.893], [5.298, 10.004, 14.129], [3.174, 1.187, 17.511], [9.437, 4.848, 18.318], [6.143, 10.057, 16.221], [9.264, 1.334, 14.975], [8.199, 4.715, 11.656]]}, "structure_after_r2SCAN": {"cell_angstrom": [10.5, 10.5, 29.0], "elements": "Si O Si O O O O O O Si O O O O Si Si O Si O Si O O O O Si O Si Si O O Si O O Si Si Si O O O Si O Si O O O Si Si Si Si O O O O O O O O O O O Si Si O O Si O O Si O O O O Hf O O O O O O O O O O O Hf Hf Hf O Hf O O O O O Hf Hf O O Hf O Hf O O O Hf O O O O Hf Hf O O Hf O O O O Hf Hf O O Hf Hf O O Hf O O Hf O O O Hf Hf O O O Hf O Hf O Hf O Lu O O Al O O O Lu Al Lu O Al O O Lu O O O O Al", "tags": "11101010110010101110000110000110000010011010110111100110111000100001110011112122211211121222111221212222121122212221211121121112211112211221222211111111111111111111", "positions_angstrom": [[3.339, 9.784, 11.614], [1.602, 2.674, 10.672], [0.375, 0.168, 11.785], [9.895, 1.526, 6.299], [5.752, 2.618, 12.542], [2.95, 8.216, 5.577], [3.402, 9.128, 10.156], [3.954, 6.67, 9.001], [0.618, 3.891, 13.068], [1.518, 2.803, 12.306], [7.539, 0.433, 5.53], [5.524, 9.154, 5.502], [3.909, 8.911, 12.856], [8.316, 4.594, 7.942], [8.028, 9.695, 11.606], [4.426, 3.384, 8.825], [3.093, 2.951, 12.691], [7.2, 4.665, 9.062], [0.806, 1.379, 12.787], [0.412, 2.685, 6.842], [1.203, 8.597, 7.488], [1.874, 0.763, 8.466], [1.94, 2.366, 6.425], [7.169, 6.273, 9.359], [6.91, 7.164, 10.649], [10.326, 4.081, 6.277], [7.068, 9.426, 5.972], [8.041, 10.284, 8.571], [0.317, 2.795, 8.471], [1.71, 9.737, 11.916], [3.303, 2.111, 15.878], [9.375, 7.399, 7.522], [2.1, 6.208, 7.071], [9.219, 7.242, 5.905], [4.06, 9.236, 6.231], [2.875, 1.327, 7.276], [1.764, 1.771, 15.495], [3.12, 4.274, 8.496], [8.546, 5.795, 5.58], [6.619, 3.28, 13.747], [6.944, 10.067, 12.687], [1.636, 7.568, 6.298], [8.063, 8.119, 11.231], [5.764, 4.244, 8.471], [7.557, 3.841, 10.379], [4.341, 2.348, 11.833], [8.265, 1.59, 6.407], [4.372, 8.21, 9.237], [0.361, 6.577, 10.616], [4.443, 2.97, 10.372], [7.753, 10.377, 10.147], [0.289, 7.352, 5.372], [3.415, 0.221, 6.232], [6.854, 6.078, 11.909], [10.462, 7.969, 9.806], [9.588, 9.929, 8.236], [6.948, 1.994, 14.659], [4.057, 0.73, 11.732], [9.523, 9.971, 12.27], [7.849, 1.303, 7.986], [10.303, 8.498, 8.286], [2.657, 5.803, 8.546], [1.448, 5.877, 9.612], [7.112, 9.356, 7.604], [8.732, 4.411, 6.398], [4.313, 8.902, 7.782], [8.168, 8.371, 5.37], [0.996, 1.749, 9.465], [0.094, 0.706, 10.304], [9.604, 5.635, 10.994], [4.19, 2.051, 7.922], [7.878, 3.098, 5.906], [7.141, 8.403, 16.461], [4.349, 3.74, 19.475], [8.781, 7.631, 17.559], [4.251, 1.161, 15.028], [1.21, 4.909, 23.574], [0.541, 10.536, 17.429], [4.712, 4.909, 23.574], [1.211, 10.158, 23.574], [9.963, 2.5, 21.564], [3.474, 3.696, 15.818], [1.308, 6.278, 19.947], [8.211, 10.157, 23.573], [0.484, 10.851, 15.518], [8.045, 5.508, 17.276], [6.36, 7.465, 19.416], [4.713, 10.157, 23.574], [2.999, 2.198, 19.366], [6.462, 10.475, 21.754], [6.46, 2.502, 21.564], [9.963, 10.474, 21.753], [8.14, 3.917, 13.201], [0.719, 4.35, 16.083], [3.044, 5.374, 19.31], [2.961, 9.007, 23.145], [4.708, 7.717, 23.512], [4.783, 1.114, 19.729], [9.962, 3.758, 23.146], [8.422, 3.91, 16.054], [4.712, 6.342, 22.044], [8.214, 4.908, 23.574], [8.214, 7.716, 23.514], [4.713, 2.468, 23.521], [9.952, 0.879, 19.264], [2.961, 5.226, 21.756], [3.902, 9.29, 17.279], [9.754, 2.32, 17.819], [9.962, 5.222, 21.752], [6.462, 3.757, 23.147], [9.962, 9.006, 23.145], [7.15, 4.364, 18.661], [1.212, 7.716, 23.518], [4.713, 1.095, 22.048], [2.956, 7.753, 21.56], [4.658, 6.51, 19.883], [1.212, 2.467, 23.52], [6.529, 1.854, 17.698], [6.42, 2.796, 19.464], [9.865, 3.657, 14.658], [2.964, 2.505, 21.566], [6.362, 6.76, 17.53], [7.902, 1.486, 16.275], [2.962, 3.759, 23.149], [8.106, 1.453, 19.92], [0.725, 7.905, 17.822], [10.067, 7.148, 19.338], [6.463, 5.225, 21.756], [6.463, 7.75, 21.562], [5.132, 10.673, 17.768], [8.131, 6.664, 19.915], [1.309, 1.182, 19.928], [8.892, 9.961, 16.253], [8.213, 1.092, 22.047], [1.211, 6.344, 22.044], [5.854, 4.502, 14.406], [2.879, 5.959, 17.459], [8.212, 2.466, 23.516], [1.213, 1.095, 22.047], [2.513, 6.495, 14.975], [8.214, 6.342, 22.045], [9.965, 7.75, 21.562], [6.462, 9.007, 23.144], [2.963, 10.478, 21.757], [6.394, 6.431, 14.019], [1.088, 6.946, 11.985], [9.574, 9.404, 19.215], [2.431, 5.043, 15.963], [7.895, 6.653, 15.404], [5.683, 8.134, 10.209], [1.325, 9.118, 15.018], [2.438, 7.988, 16.675], [10.714, 3.842, 17.79], [2.072, 7.853, 13.456], [1.76, 3.719, 18.714], [9.92, 9.081, 17.494], [6.426, 9.209, 18.469], [5.779, 8.212, 14.935], [5.441, 10.193, 14.111], [3.521, 1.622, 17.475], [9.83, 5.298, 18.264], [6.44, 10.39, 16.134], [9.589, 1.763, 14.966], [8.233, 4.812, 11.617]]}, "run_times": ["melt and quench of 2 cells with the learned potential PET-MAD, 64 runs (164 atoms): 1,995 to 9,779 s each on 4 vCPUs (AMD EPYC, Intel Xeon).", "r²SCAN relaxation, 128 runs (164 atoms): 112 to 1,323 s each on 16 vCPUs (AMD EPYC, Intel Xeon).", "HSE06 single point, 4 runs (164 atoms): 465 to 847 s each on 16 vCPUs (AMD EPYC, Intel Xeon)."]}